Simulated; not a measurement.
{"formula": "SeO2", "space_group": "Pmc2_1", "property": "refractive index and optical absorption", "method": {"name": "r²SCAN+rVV10 by independent particles, moved to HSE06's gap, without excitons, local fields, phonons or spin–orbit coupling", "program": "dft", "known_error": "In our tests on 54 crystals with direct gaps over 1.2 eV, it missed the refractive index measured below the gap by 3% on average, while Abbe numbers were about a quarter too high, and absorption near the edge was often only half the measured."}, "notes": ["Local fields would lower the index and the absorption most for light polarised perpendicular to its chains.", "Coordinates of k are in the reciprocal axes of the conventional cell.", "The remaining notes are on the crystal's structure and ground state.", "The gap in r²SCAN+rVV10 is typically 20 to 30% too narrow, by our tests."], "values": {"refractive_index_at_long_wavelengths": 2.01, "electronic_permittivity": 4.04, "refractive_index_at_589_nm": 2.06, "refractive_index_at_589_nm_by_polarisation": {"along a": 2.13, "along b": 2.1, "along c": 1.94}, "birefringence_at_long_wavelengths": 0.176, "birefringence_at_589_nm": 0.196, "abbe_number": 30, "onset_of_direct_absorption_at_1_per_μm_eV": 5.46, "onset_above_band_gap_eV": 0.27, "onset_of_direct_absorption_at_10_per_μm_eV": 5.56, "direct_absorption_at_589_nm_per_μm": 0, "efficiency_of_an_ideal_solar_cell_0.5_μm_thick_by_direct_absorption_percent": 0.0}, "measured": ["Measured on SeO2 (P42/mbc): refractive index 1.76 (at 589 nm).", "Measured on SeO2 (P42/mbc): refractive index 1.76 (at 589 nm, in the basal plane).", "Measured on SeO2 (P42/mbc): size of the birefringence 0.03 (at 589 nm)."], "structure": {"cell": {"a": 5.082, "b": 4.488, "c": 7.329}, "sites": [["Se", "2a", 0, 0.1265, 0], ["Se", "2b", 0.5, 0.2542, 0.3788], ["O", "2a", 0, 0.268, 0.205], ["O", "2b", 0.5, 0.3907, 0.9222], ["O", "4c", 0.2506, 0.1493, 0.5427]], "relaxed_in": "r²SCAN+rVV10", "starting_structure": "a calculated one from the Materials Project"}, "ground_state": {"method": "r²SCAN+rVV10", "program": "dft", "energy_above_hull_meV_per_atom": 0, "magnetic_order": "none"}, "notes_on_the_results": {"notes": ["Every transition is moved up by 1.06 eV, which makes the least direct gap 5.45 eV, as in HSE06. The band gap in HSE06 is 5.20 eV, and without phonons nothing is absorbed between the two.", "The transition across r²SCAN+rVV10's least direct gap, at a point near k = (0, 0.17, 0), is weak: its Kane energy 2|p|²/m is 0.17 eV, as a mean over polarisations (0.00 along a, 0.17 along b and 0.34 along c). The first transition at that point whose mean Kane energy is 1 eV or more lies 0.20 eV higher.", "The polarisations' onsets lie close together: their spread, from where one reaches 1 per μm to where all do, is 0.01 eV.", "Up to 12 eV, the mean ε₂, smoothed, has peaks of 6.1 at 6.1 eV, 6.1 at 6.8 eV and 6.3 at 7.6 eV.", "The onsets share the error of HSE06's gap. In our tests on crystals other than halides to which it gave 4 to 6 eV, HSE06 missed 14 measured band gaps by 0.4 eV on average, nearly always too narrow, and 28 edges of absorption by as much, either way."]}, "run_times": {"this_property": ["HSE06 single point with band energies (12 atoms, 54 k-points, bands at 5 k-points): 56 s on 16 vCPUs (AMD EPYC).", "r²SCAN+rVV10 single point with independent-particle optics, 2 runs (12 atoms, 96 k-points): 43 s (1 k-point for the optics, 22 empty bands) and 5.2 min (37 empty bands) on 4 vCPUs.", "Together these used 39 vCPU-minutes."]}}